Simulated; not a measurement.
{"formula": "GePS", "space_group": "Pnna", "property": "electric field gradients and quadrupole couplings", "method": {"name": "r²SCAN+rVV10", "program": "dft", "known_error": "In our tests on 74 crystals, 83 quadrupole couplings of various elements lay typically 10% from the measured ones, and within 25% four times in five, though small ones can be far off."}, "notes": ["The gradients are for atoms at rest. Vzz is the tensor's principal value of largest size. A coupling is the size of eQVzz/h, for the isotope's tabulated quadrupole moment Q (Stone, IAEA, INDC(NDS)-0833, 2021). A site's number counts its element's sites in the structure's order.", "The remaining notes are on the crystal's structure and ground state.", "The gap in r²SCAN+rVV10 is typically 20 to 30% too narrow, by our tests."], "structure": {"cell": {"a": 4.857, "b": 9.742, "c": 11.387}, "sites": [["Ge", "4c", 0.25, 0, 0.2337], ["Ge", "4d", 0.701, 0.25, 0.25], ["P", "8e", 0.0892, 0.5808, 0.8665], ["S", "8e", 0.0759, 0.6569, 0.3862]], "relaxed_in": "r²SCAN+rVV10", "starting_structure": "a guess, made by putting other elements into another crystal's structure, and relaxing or resizing it with learned potentials"}, "values": {"sites": {"Ge1": {"Vzz_1e21_V_per_m2": -3.47, "asymmetry": 0.67, "isotope": "73Ge", "quadrupole_coupling_size_MHz": 16.5, "highest_NQR_line_MHz": 2.64}, "Ge2": {"Vzz_1e21_V_per_m2": -6.04, "asymmetry": 0.31, "isotope": "73Ge", "quadrupole_coupling_size_MHz": 28.6, "highest_NQR_line_MHz": 4.73}, "P": {"Vzz_1e21_V_per_m2": -7.54, "asymmetry": 0.44}, "S": {"Vzz_1e21_V_per_m2": -15.9, "asymmetry": 0.4, "Vzz_axis": "at 90° to its shortest bond (to Ge)", "isotope": "33S", "quadrupole_coupling_size_MHz": 26.6, "highest_NQR_line_MHz": 13.7}}}, "ground_state": {"method": "r²SCAN+rVV10", "program": "dft", "energy_above_hull_meV_per_atom": 0, "magnetic_order": "none"}, "notes_on_the_results": {"notes": ["By Löwdin's projections, S's p orbital along the axis of Vzz holds 1.79 electrons, and the two across it 1.35 each on average. These counts move charge from anions to cations, so they compare only between sites with like neighbours, and to about 0.03 electron. In our tests such counts followed large changes of a gradient, but not always those of about 10%."]}, "run_times": {"this_property": ["r²SCAN+rVV10 single point with electric field gradients (24 atoms, 72 k-points): 11 s on 16 vCPUs (AMD EPYC).", "r²SCAN+rVV10 single point (24 atoms, 72 k-points): 18 s on 16 vCPUs (AMD EPYC).", "Together these used 7.7 vCPU-minutes."]}}